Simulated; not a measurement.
{"formula": "Sr2(CO3)2Cl", "space_group": "C2/m", "property": "band gap", "method": {"name": "HSE06, without phonons or spin–orbit coupling", "program": "dft", "known_error": "In our tests HSE06 and r²SCAN disagreed on which magnets are half-metals, as on Co₂MnSi and Co₂FeSi, and we have no test of one spin's gap against measurement."}, "notes": ["HSE06 exaggerates a metal's splitting of the spins, and can make a half-metal of one that really has no such gap, or no moments.", "The calculation keeps the crystal's symmetry, so it could miss a gap that needs orbitals or charges to order, or atoms to pair.", "The remaining notes are on the crystal's structure and ground state.", "Without a U, r²SCAN can turn an insulating oxide or halide with moments into a metal.", "r²SCAN can give a metal moments that are too large, or that the real one lacks, and can choose the wrong order."], "caution": "The crystal's structure or ground state is in some doubt; see the notes after the results.", "values": {"band_gap_eV": 0.0, "gap_of_one_spin_eV": 7.41, "sizes_of_the_largest_moments_within_atomic_spheres_μB": {"O": 0.13}}, "structure": {"cell": {"a": 8.847, "b": 8.437, "c": 4.505, "beta": 109.21}, "sites": [["Sr", "4g", 0, 0.2504, 0], ["C", "4i", 0.3205, 0, 0.3923], ["O", "4i", 0.3906, 0, 0.6868], ["O", "8j", 0.2135, 0.3688, 0.7583], ["Cl", "2c", 0, 0, 0.5]], "relaxed_in": "r²SCAN", "starting_structure": "a calculated one from the Alexandria database"}, "ground_state": {"method": "r²SCAN", "program": "dft", "energy_above_hull_meV_per_atom": 81, "band_gap_eV": 0.0, "magnetic_order": "ferromagnetic", "kind_of_order_is_decided_in_this_method": false}, "notes_on_the_results": {"notes": ["It is a half-metal in HSE06: the majority spin has a gap of 7.41 eV, with the Fermi level about 1.3 eV above the gap's lower edge.", "In r²SCAN it is a half-metal too.", "The remaining notes are on the crystal's structure and ground state.", "The magnetic order is undecided, since a rougher run with opposed spins, which are slight within the atomic spheres, ended near or below parallel spins and wasn't followed up.", "The ground state's Fermi level lies about 0.1 eV above a gap of about 0.4 eV, with 1 electron between them for every 11 atoms, and about 0.3 eV below a gap of about 5.3 eV, with 1 hole between them for every 11 atoms."]}, "run_times": {"this_property": ["HSE06 single point with band energies (11 atoms, 90 k-points, bands at 12 k-points, spin-polarised): 38 s on 16 vCPUs (Intel Xeon)."]}}